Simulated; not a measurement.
{"formula": "CsRa2Cr2F11", "space_group": "I4/mmm", "property": "magnetocrystalline anisotropy and orbital moments", "method": {"name": "r²SCAN with spin–orbit coupling, in the projected form, by second variation", "program": "dft", "known_error": "On insulators with first-row d³ or high-spin d⁵ ions in our tests, it missed the measured anisotropy by up to 0.35 meV per magnetic atom. On eight of those in the DFT code, second variation missed by up to 0.13 meV, which was half of that crystal's measured value, and gave the wrong sign for one with a tiny anisotropy. r²SCAN has no unique form for spins that can tilt. On 60 random magnets with small cells, in the DFT code but with older PAW data and coarser k-meshes, the spin–orbit part in its multicollinear form, which we trust less, differed from the projected form's by a median of 21%, and had the other sign for 6. In the projected form, second variation came within 10% of self-consistent runs for 56 of the 58 of those that had both."}, "notes": ["Spin–orbit coupling is added to the collinear state by second variation. In r²SCAN the spin moments within atomic spheres are Cr ±2.39 μB. This calculation leaves out the U, so its moments and gap differ from the ground state's. Without spin–orbit coupling, and on a rough k-mesh, the gap is about 3.6 eV.", "The anisotropy is for 0 K, and includes the dipolar energy. We haven't tested the orbital moments against measurements.", "The remaining notes are on the crystal's structure and ground state.", "Nearly all the compounds of Ra from which the hull is built are copies of like elements' compounds, so a missing competing phase is likelier than usual.", "In our tests on five chlorides and bromides, the gap in r²SCAN with a U was up to 1.5 eV too narrow. We have tested no fluoride, whose gap may be several eV too narrow.", "r²SCAN+U can choose the wrong magnetic order, or give one to a crystal that really has none."], "caution": "Some of these results are doubtful; see the notes after them.", "structure": {"cell": {"a": 6.133, "c": 15.37}, "sites": [["Cs", "2a", 0, 0, 0], ["Ra", "4d", 0, 0.5, 0.25], ["Cr", "4e", 0, 0, 0.3753], ["F", "2b", 0, 0, 0.5], ["F", "4e", 0, 0, 0.251], ["F", "16m", 0.2202, 0.2202, 0.3682]], "relaxed_in": "r²SCAN+U (U = 1 eV on Cr)", "starting_structure": "a guess, made by putting other elements into another crystal's structure, with its cell estimated from like compounds, by learned potentials and a fit to DFT's volumes"}, "values": {"anisotropy_constant_MJ_per_m3": -0.029, "anisotropy_energy_meV_per_magnetic_atom": -0.026, "easy_plane_at_right_angles_to": "c", "direction_is_clear_of_the_known_error": false, "orbital_moments_μB": {"spins along c": {"Cr": -0.024}, "spins along a": {"Cr": -0.024}}}, "ground_state": {"method": "r²SCAN+U", "program": "dft", "energy_above_hull_meV_per_atom": 0, "magnetic_order": "antiferromagnetic"}, "notes_on_the_results": {"notes": ["In the calculated order, spins are opposed in all of the Cr–Cr pairs at 3.83 Å. The real crystal's pattern can be another.", "The spins come out lying in the plane at right angles to c. Along c they cost 0.0260 meV per magnetic atom more, so K = −0.0288 MJ/m³. K is less than semilocal functionals usually miss by in an insulator, so which direction is easier isn't settled.", "In meV per magnetic atom, the energy along a less that along c is made of −0.0077 from spin–orbit coupling in second variation and −0.0183 from the dipolar fields between the atoms (without a sample's shape). Half the change in each element's spin–orbit energy is Cs −0.0004, Ra −0.0024, Cr −0.0060, F +0.0009. That splits what two elements cause together equally between them, and would add up to the first part if second order were exact.", "Orbital moments are means over a site's atoms, projected on orthogonalised (Löwdin) atomic orbitals, in second variation, and positive where parallel to the atom's spin.", "The dipolar part is summed over the spin density of the run without spin–orbit coupling. It leaves out each atom's field on itself, taking an atom to be all the points that lie nearest to it. With touching spheres as the atoms, it would be −0.0184 meV per magnetic atom, in place of −0.0183.", "In its projected form, r²SCAN sees the spin density only along the direction that is being tested, so a tilt of the spins away from that direction has no exchange field.", "The finest k-mesh has 256 points, with a smearing of 0.05 eV. The directions are compared by their free energies at that smearing. The PAW data and the cutoff, of 627 eV, are the defaults of the DFT code."]}, "run_times": {"this_property": ["r²SCAN single point (16 atoms, 32 k-points, spin-polarised): 19 s on 4 vCPUs (Intel Xeon).", "NumPy and SciPy, dipolar sum over the spin density: 12 s on 4 vCPUs (Intel Xeon).", "r²SCAN single point with force-theorem magnetic anisotropy, continued from the converged state, 2 runs (16 atoms, 32 k-points, spin-polarised): 45 s and 2.2 min (256-point k-mesh for the non-self-consistent bands) on 4 vCPUs (Intel Xeon).", "Together these used 14 vCPU-minutes."]}}